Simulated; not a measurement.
{"formula": "SrGa2AlGe", "space_group": "Imm2", "property": "orbital make-up of the electronic states", "method": {"name": "r²SCAN, with Löwdin's projections of the states", "program": "our DFT code", "known_error": "In our tests on 61 crystals, our DFT code and VASP agreed within 0.05 eV on a centre and 1 point on a share nine times in ten, but another choice of orbitals often changes a share by 10 to 60% of itself, and typically moves a centre by 0.1 eV, or by 0.3 for an early metal's d and 0.7 for a metal's p."}, "notes": ["Our DFT code projects the states on free atoms' orbitals, made orthogonal by Löwdin's method, and our own script averages over energy, so counts and shares are approximate.", "A shell's centre is the mean energy of the middle 80% of its filled states, over all its element's atoms, and its marks are the means around their 10% and 90% points. Its count includes its share of the bonds, so a formally empty shell has one too.", "Energies are from the Fermi level, and states are counted down to −17 eV. A shell may have gaps between its marks, so its centre is a mean and needn't be a level. Weight in a distant band can pull a mark far out, and the centre too.", "Densities of states are of both spins, and are converged to about 5%, except beside narrow peaks and in dips. Those at the Fermi level are averaged over about 0.1 eV, so beside a steep edge they take in its tail.", "The rest of the states lies in shells that aren't named, such as most elements' outer s, or in no orbital, as between the atoms. Most metals' empty p shells aren't projected on, so their neighbours' counts and shares take in part of that weight.", "The empty d shell of Sr is projected on for the shares, and not for the counts.", "The d shell of Sr is wide enough to take in part of the neighbours' states, so its weight at the Fermi level can be too high."], "structure": {"cell": {"a": 4.412, "b": 4.624, "c": 10.516}, "sites": [["Sr", "2a", 0, 0, 0], ["Ga", "2a", 0, 0, 0.3719], ["Ga", "2b", 0, 0.5, 0.7451], ["Al", "2b", 0, 0.5, 0.2501], ["Ge", "2a", 0, 0, 0.6164]], "relaxed_in": "r²SCAN", "starting_structure": "a calculated one from the Alexandria database"}, "values": {"filled_shells": {"Ga 4s": {"electrons_per_atom": 1.1, "centre_eV": -6.84, "lower_mark_eV": -10.5, "upper_mark_eV": -1.9}, "Ga 4p": {"electrons_per_atom": 2.3, "centre_eV": -3.82, "lower_mark_eV": -8.8, "upper_mark_eV": -1.0}, "Al 3p": {"electrons_per_atom": 2.0, "centre_eV": -4.28, "lower_mark_eV": -9.8, "upper_mark_eV": -1.1}, "Ge 4s": {"electrons_per_atom": 1.3, "centre_eV": -9.14, "lower_mark_eV": -11.1, "upper_mark_eV": -3.5}, "Ge 4p": {"electrons_per_atom": 3.1, "centre_eV": -3.67, "lower_mark_eV": -7.1, "upper_mark_eV": -1.3}}, "states_at_the_fermi_level_per_eV_per_atom": 0.31, "mean_states_per_eV_per_atom_in_ranges_from_the_fermi_level": {"−1.5 to 0 eV": 0.25, "−0.3 to 0 eV": 0.25, "0 to 0.3 eV": 0.43, "0 to 1.5 eV": 0.42}, "shares_at_the_fermi_level_percent": {"Ga 4p": 26, "Sr 4d": 18, "Al 3p": 13, "Ga 4s": 12, "Ge 4p": 11, "Ge 4s": 8, "the rest": 12}, "states_at_the_fermi_level_per_eV_per_atom_of_its_element": {"Sr 4d": 0.28, "Ga 4s": 0.091, "Ga 4p": 0.2, "Al 3p": 0.21, "Ge 4s": 0.12, "Ge 4p": 0.17}}, "ground_state": {"method": "r²SCAN", "program": "our DFT code", "energy_above_hull_meV_per_atom": 106, "magnetic_order": "none"}, "notes_on_the_results": {"notes": ["Within 1.5 eV of the Fermi level the density of states, per eV and atom and averaged over about 0.1 eV, is highest (0.50) at +1.45 eV. Within 1.5 eV of the Fermi level it is lowest (0.21) at −0.50 eV."]}, "run_times": {"this_property": ["Our DFT code, r²SCAN single point with density of states, 2 runs (5 atoms, 9×9×9 k-mesh, 16×16×16 k-mesh for the density of states): 21 to 22 s each on 16 vCPUs (AMD EPYC).", "Of these, the runs added for the analysis of the shells (methods run: r²SCAN) used 5.9 vCPU-minutes.", "Of these, the runs added for the analysis of the Fermi level (methods run: r²SCAN) used 5.6 vCPU-minutes.", "A calculation may also rest on runs that weren't added for it."]}}